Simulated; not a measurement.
{"formula": "FeRhGa2", "space_group": "P4/mmm", "property": "magnetic moments under pressure", "method": {"name": "r²SCAN, from cells of slightly less and more volume with the shape and atoms relaxed, at 0 K", "program": "dft", "known_error": "In our tests of r²SCAN on three strongly magnetic metals, the net moment's fall with pressure was within 12% of the measured one in two of them, but three times too small in YFe₂, and in 29 crystals whose d ln m/d ln V was 1 or more, another meta-GGA found no magnetic order in half, and typically differed by a factor of two in the rest."}, "notes": ["The remaining notes are on the crystal's structure and ground state.", "r²SCAN puts the magnetic metals Cr, Fe and Co too low in energy beside many of their compounds, so one that has been made can seem unstable, most of all where that element is among its competing phases.", "r²SCAN can give a metal moments that are too large, or that the real one lacks, and can choose the wrong order."], "caution": "The crystal's structure or ground state is in some doubt; see the notes after the results.", "structure": {"cell": {"a": 2.893, "c": 6.316}, "sites": [["Fe", "1a", 0, 0, 0], ["Rh", "1b", 0, 0, 0.5], ["Ga", "2h", 0.5, 0.5, 0.2488]], "relaxed_in": "r²SCAN", "starting_structure": "a calculated one from the Alexandria database"}, "values": {"log_moment_slope_with_log_volume": 1.39, "hydrostatic_bulk_modulus_GPa": 158}, "ground_state": {"method": "r²SCAN", "program": "dft", "energy_above_hull_meV_per_atom": 116, "magnetic_order": "antiferromagnetic"}, "notes_on_the_results": {"notes": ["With 2% less and more volume (steps of 0.02 in ln V), and the shape and atoms relaxed, in the same magnetic order, the pressure changes by +3.32 and −3.00 GPa, which is a bulk modulus of 158 GPa. Each 1% of volume changes a by 0.29% and c by 0.41%.", "The integral of the spin density's size, which is 0.70 μB per atom, changes by −2.80% when squeezed and by +2.74% when stretched, so d ln m/d ln V is 1.39.", "The remaining notes are on the crystal's structure and ground state.", "Another structure of this formula, one built by analogy with a form of RuRhGa₂, in space group I4/mmm, lies 7 meV per atom below the crystal."]}, "run_times": {"this_property": ["r²SCAN relaxation in a fixed cell, 5 runs (8 atoms, 810 k-points, spin-polarised): from 9 s (1 step) to 20 s (2 steps) on 16 vCPUs (Intel Xeon), summing to 72 s."]}}